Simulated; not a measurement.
{"formula": "Ti3Ni12Sn", "space_group": "P4/mmm", "property": "orbital make-up of the electronic states", "method": {"name": "r²SCAN, with Löwdin's projections of the states", "program": "our DFT code", "known_error": "In our tests on 61 crystals, our DFT code and VASP agreed within 0.05 eV on a centre and 1 point on a share nine times in ten, but another choice of orbitals often changes a share by 10 to 60% of itself, and typically moves a centre by 0.1 eV, or by 0.3 for an early metal's d and 0.7 for a metal's p."}, "notes": ["Our DFT code projects the states on free atoms' orbitals, made orthogonal by Löwdin's method, and our own script averages over energy, so counts and shares are approximate.", "A shell's centre is the mean energy of the middle 80% of its filled states, over all its element's atoms, and its marks are the means around their 10% and 90% points. Its count includes its share of the bonds, so a formally empty shell has one too.", "Energies are from the Fermi level, and states are counted down to −12 eV, or −17 for Ti 3d, Sn 5s and Sn 5p. A shell may have gaps between its marks, so its centre is a mean and needn't be a level. Weight in a distant band can pull a mark far out, and the centre too.", "Densities of states are of both spins, and are converged to about 5%, except beside narrow peaks and in dips. Those at the Fermi level are averaged over about 0.1 eV, so beside a steep edge they take in its tail.", "The rest of the states lies in shells that aren't named, such as most elements' outer s, or in no orbital, as between the atoms. Most metals' empty p shells aren't projected on, so their neighbours' counts and shares take in part of that weight.", "These states are calculated without spin–orbit coupling, which would split Sn 5p."], "values": {"filled_shells": {"Ti 3d": {"electrons_per_atom": 2.9, "centre_eV": -2.96, "lower_mark_eV": -4.8, "upper_mark_eV": -1.1}, "Ni 3d": {"electrons_per_atom": 8.9, "centre_eV": -2.24, "lower_mark_eV": -3.9, "upper_mark_eV": -0.9}, "Sn 5s": {"electrons_per_atom": 1.5, "centre_eV": -8.85, "lower_mark_eV": -11.1, "upper_mark_eV": -3.1}, "Sn 5p": {"electrons_per_atom": 3.0, "centre_eV": -4.85, "lower_mark_eV": -7.5, "upper_mark_eV": -1.9}}, "states_at_the_fermi_level_per_eV_per_atom": 0.11, "mean_states_per_eV_per_atom_in_ranges_from_the_fermi_level": {"−1.5 to 0 eV": 1.35, "−0.3 to 0 eV": 0.19, "0 to 0.3 eV": 0.2, "0 to 1.5 eV": 0.91}, "shares_at_the_fermi_level_percent": {"Ni 3d": 55, "Ti 3d": 13, "Sn 5p": 12, "Sn 5s": 1, "the rest": 19}, "states_at_the_fermi_level_per_eV_per_atom_of_its_element": {"Ti 3d": 0.08, "Ni 3d": 0.082, "Sn 5s": 0.014, "Sn 5p": 0.22}}, "structure": {"cell": {"a": 3.604, "c": 14.374}, "sites": [["Ti", "1a", 0, 0, 0], ["Ti", "2g", 0, 0, 0.2464], ["Ni", "1c", 0.5, 0.5, 0], ["Ni", "1d", 0.5, 0.5, 0.5], ["Ni", "2h", 0.5, 0.5, 0.2461], ["Ni", "4i", 0, 0.5, 0.1226], ["Ni", "4i", 0, 0.5, 0.3673], ["Sn", "1b", 0, 0, 0.5]], "relaxed_in": "r²SCAN", "starting_structure": "a calculated one from the Alexandria database"}, "ground_state": {"method": "r²SCAN", "program": "our DFT code", "energy_above_hull_meV_per_atom": 5, "magnetic_order": "none"}, "notes_on_the_results": {"notes": ["Within 1.5 eV of the Fermi level the density of states, per eV and atom and averaged over about 0.1 eV, is highest (3.05) at the lower end of that range. Within 1.5 eV of the Fermi level it is lowest (0.11) at the Fermi level."]}, "run_times": {"this_property": ["Our DFT code, r²SCAN single point with density of states (16 atoms, 300 k-points, 1,620-point k-mesh for the density of states): 64 s on 16 vCPUs (Intel Xeon)."]}}